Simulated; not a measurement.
{"material": "amorphous Si₀.₆Be₀.₄O₀.₉₇N₀.₄₂ on 4H-SiC", "family": "amorphous insulators on GaN and silicon carbide", "design": {"channel": "4H-SiC", "host": "Si", "guest": "Be", "share": 0.4, "nitrogen": 0.3}, "what": "one cell of amorphous Si₀.₆Be₀.₄O₀.₉₇N₀.₄₂", "formula": "Be22N24O52Si33", "method": "Quenched from the melt with the learned potential PET-MAD, which also gave the vibrations, and relaxed with its cell in r²SCAN (our DFT code). The gap with vibrations is from one snapshot, so its difference from the gap at rest is noisy. A gap is at Γ. It passes over one filled level for every 20 anions, and up to as many empty ones that are spread over fewer than ten atoms. The optical permittivity is from r²SCAN in VASP.", "check_against_measurements": {"summary": "Barriers for holes were compared with 18 photoemission values from three groups, mostly of simple oxides on GaN. A change of insulator within one group's values was 0.63 eV off, against 1.03 eV for predicting no change, but among the metal oxides alone it was hardly better than predicting no change. Barriers for electrons failed the same check (1.6 eV off, no better than no change), and oxynitrides, the interface's own dipole and the other properties are unchecked.", "properties": {"barrier for holes": {"bar": "missed, with an error in a change of 0.63 eV, where 0.5 was allowed and predicting no change gives 1.03", "least_change_taken_as_resolved": "0.65 eV"}}, "failed": {"barrier for electrons": "an error in a change of 1.63 eV, against a bar of 0.50 and 1.60 for predicting no change"}}, "known_limit": "Against 12 measured cases on GaN and SiC, ten of this method's conduction edges were within about 0.8 eV, as often high as low. MgO's was about 3 eV too low, and that of an oxide of Al and Ti 1.5 eV too high. So a change in the barrier for electrons between insulators was no better than predicting none.", "caveats": ["By our own rule, a cell is partly crystallised if its cations' strongest Bragg peak is over half a perfect crystal's. Glassy ones have 0.15 to 0.4 of it, and some lie between.", "The hybrid's gaps of these glasses can miss those of real films by about 2 eV either way. Silica's is 9.9 eV against a measured 8.9 (Afanas'ev and Stesmans, 2000), and MgO's barriers on GaN are 2.3 eV for holes and 0.1 for electrons, against a measured 1.2 and 2.8 (Supardan and colleagues, 2019)."], "quench_ps": 13.8, "partly_crystallised": false, "density_g_cm3": 2.343, "optical_permittivity_zz": 2.659, "gap_ev": {"r2scan": 4.595, "hse06": 5.551, "dielectric_dependent_pbe0": 7.451, "dielectric_dependent_pbe0_with_vibrations": 7.236}, "cations": {"Be": {"anions_around": 3.091, "median_bond_angstrom": 1.601}, "Si": {"anions_around": 3.97, "median_bond_angstrom": 1.669}}, "largest_force_left_ev_angstrom": 0.022, "structure_from_learned_potential": {"lattice_angstrom": [[11.81, 0.0, 0.0], [0.0, 11.81, 0.0], [0.0, 0.0, 11.81]], "sites_fractional": [["Si", 0.328, 0.9884, 0.6942], ["Si", 0.8312, 0.8574, 0.175], ["Si", 0.8063, 0.8329, 0.4177], ["O", 0.123, 0.836, 0.25], ["O", 0.6325, 0.3559, 0.4807], ["Be", 0.6614, 0.1923, 0.6564], ["Si", 0.3273, 0.7399, 0.7605], ["Be", 0.4394, 0.7869, 0.9958], ["Si", 0.2425, 0.1137, 0.2244], ["O", 0.632, 0.3916, 0.8841], ["O", 0.3471, 0.8533, 0.6803], ["Be", 0.0576, 0.9521, 0.2013], ["O", 0.4135, 0.458, 0.8448], ["N", 0.7965, 0.5022, 0.8378], ["O", 0.6606, 0.5656, 0.0299], ["N", 0.4063, 0.6325, 0.7067], ["N", 0.1131, 0.0738, 0.1806], ["O", 0.9856, 0.1029, 0.6529], ["Si", 0.6317, 0.6855, 0.0957], ["O", 0.8509, 0.9456, 0.7196], ["Be", 0.1424, 0.9872, 0.8535], ["O", 0.1064, 0.4609, 0.0318], ["Si", 0.8748, 0.6363, 0.0988], ["N", 0.8502, 0.7418, 0.7577], ["O", 0.2827, 0.9197, 0.3853], ["Be", 0.8632, 0.0582, 0.6541], ["O", 0.3169, 0.7234, 0.2981], ["N", 0.8908, 0.4997, 0.135], ["O", 0.0145, 0.6598, 0.1311], ["Si", 0.1056, 0.3543, 0.9469], ["O", 0.0134, 0.6624, 0.6101], ["O", 0.6563, 0.6082, 0.4004], ["O", 0.1817, 0.0446, 0.9581], ["Be", 0.8862, 0.7104, 0.6257], ["O", 0.759, 0.515, 0.5781], ["O", 0.6836, 0.4782, 0.2313], ["Si", 0.1957, 0.3646, 0.6978], ["Si", 0.5866, 0.5524, 0.294], ["N", 0.7287, 0.32, 0.6817], ["O", 0.3424, 0.0538, 0.1616], ["Be", 0.0248, 0.2186, 0.6044], ["Be", 0.0467, 0.7799, 0.1555], ["O", 0.0284, 0.9128, 0.8635], ["O", 0.4217, 0.0311, 0.7874], ["Si", 0.2509, 0.0269, 0.4647], ["Be", 0.6834, 0.1906, 0.9461], ["O", 0.8738, 0.669, 0.9664], ["O", 0.1277, 0.0188, 0.5111], ["O", 0.6042, 0.728, 0.6241], ["Si", 0.0918, 0.5972, 0.7128], ["Si", 0.5321, 0.335, 0.3846], ["Si", 0.4607, 0.1468, 0.5302], ["O", 0.7346, 0.9425, 0.1319], ["Be", 0.5667, 0.915, 0.4224], ["Si", 0.4866, 0.1554, 0.7851], ["Be", 0.0256, 0.5206, 0.1068], ["N", 0.8785, 0.8626, 0.3083], ["Be", 0.9156, 0.2123, 0.9272], ["O", 0.5492, 0.027, 0.2153], ["O", 0.272, 0.2556, 0.2275], ["Si", 0.6625, 0.5273, 0.9], ["O", 0.5036, 0.8382, 0.3464], ["O", 0.6065, 0.6261, 0.8246], ["Be", 0.9047, 0.389, 0.4624], ["N", 0.3489, 0.0578, 0.5663], ["O", 0.0419, 0.8737, 0.6398], ["Si", 0.5514, 0.632, 0.6983], ["N", 0.7577, 0.1194, 0.5923], ["Be", 0.0859, 0.013, 0.6328], ["Be", 0.4362, 0.9733, 0.1298], ["O", 0.3417, 0.3583, 0.0336], ["Si", 0.5942, 0.1104, 0.32], ["Be", 0.6893, 0.778, 0.5537], ["N", 0.5874, 0.2509, 0.2806], ["N", 0.5573, 0.0607, 0.4492], ["O", 0.8202, 0.3073, 0.2293], ["Si", 0.8176, 0.4457, 0.2423], ["O", 0.5414, 0.9883, 0.013], ["N", 0.4229, 0.2579, 0.4401], ["O", 0.356, 0.7715, 0.8914], ["O", 0.1203, 0.4762, 0.6636], ["Si", 0.8798, 0.6209, 0.8409], ["O", 0.195, 0.006, 0.7327], ["N", 0.2086, 0.3574, 0.8437], ["O", 0.9258, 0.2937, 0.5397], ["N", 0.9625, 0.0976, 0.9888], ["O", 0.4941, 0.461, 0.34], ["O", 0.9889, 0.3126, 0.8955], ["Si", 0.2187, 0.8055, 0.3487], ["Si", 0.7728, 0.8677, 0.8058], ["O", 0.3224, 0.4017, 0.6514], ["N", 0.5368, 0.6576, 0.2089], ["Si", 0.637, 0.0315, 0.1031], ["Si", 0.443, 0.7661, 0.2486], ["Si", 0.4124, 0.4862, 0.71], ["O", 0.4076, 0.2395, 0.854], ["O", 0.7327, 0.1074, 0.2941], ["O", 0.1457, 0.2499, 0.041], ["Si", 0.7785, 0.5791, 0.4571], ["Si", 0.1154, 0.7658, 0.5971], ["O", 0.1589, 0.7608, 0.4677], ["O", 0.2554, 0.1256, 0.3668], ["O", 0.6032, 0.1247, 0.8572], ["O", 0.6422, 0.8986, 0.8083], ["O", 0.7913, 0.2467, 0.888], ["Si", 0.9442, 0.9544, 0.9726], ["N", 0.5472, 0.49, 0.6533], ["Si", 0.7167, 0.221, 0.2091], ["Si", 0.0982, 0.1136, 0.0407], ["N", 0.6965, 0.8961, 0.4816], ["Be", 0.5787, 0.9851, 0.8823], ["Be", 0.2584, 0.3027, 0.1071], ["O", 0.4125, 0.8384, 0.1315], ["N", 0.5253, 0.1867, 0.652], ["Si", 0.345, 0.3529, 0.8995], ["N", 0.8172, 0.7156, 0.5046], ["N", 0.9649, 0.8872, 0.1052], ["Be", 0.9642, 0.8736, 0.7496], ["O", 0.8217, 0.908, 0.9294], ["Be", 0.8152, 0.2426, 0.5919], ["Be", 0.6871, 0.0334, 0.5158], ["Si", 0.6583, 0.42, 0.6004], ["N", 0.6863, 0.1643, 0.079], ["N", 0.1886, 0.7048, 0.7099], ["Be", 0.3204, 0.2429, 0.3546], ["N", 0.7699, 0.7238, 0.1482], ["N", 0.8584, 0.4829, 0.3811], ["O", 0.0112, 0.585, 0.82], ["O", 0.1417, 0.2626, 0.6302], ["O", 0.5658, 0.7611, 0.0071], ["Si", 0.7546, 0.3626, 0.8186]]}, "structure_after_r2scan": {"lattice_angstrom": [[11.773, -0.013, -0.243], [-0.013, 11.834, -0.157], [-0.243, -0.157, 11.671]], "sites_fractional": [["Si", 0.3306, 0.9885, 0.6949], ["Si", 0.8321, 0.8591, 0.1778], ["Si", 0.8087, 0.8354, 0.4172], ["O", 0.1231, 0.8388, 0.2478], ["O", 0.6343, 0.3574, 0.4788], ["Be", 0.6649, 0.194, 0.6612], ["Si", 0.3307, 0.7439, 0.7586], ["Be", 0.4443, 0.8029, 0.9963], ["Si", 0.2319, 0.1191, 0.2346], ["O", 0.6353, 0.3973, 0.8798], ["O", 0.3493, 0.8538, 0.6754], ["Be", 0.0543, 0.9534, 0.201], ["O", 0.4172, 0.4624, 0.8515], ["N", 0.8023, 0.5046, 0.8412], ["O", 0.6622, 0.5681, 0.0296], ["N", 0.4097, 0.6344, 0.7092], ["N", 0.1056, 0.0771, 0.1812], ["O", 0.9882, 0.1012, 0.6541], ["Si", 0.6306, 0.6856, 0.0995], ["O", 0.8515, 0.943, 0.7123], ["Be", 0.1456, 0.9795, 0.8562], ["O", 0.103, 0.4563, 0.0353], ["Si", 0.8708, 0.6346, 0.1022], ["N", 0.8513, 0.7426, 0.7547], ["O", 0.2816, 0.9243, 0.3858], ["Be", 0.8651, 0.0573, 0.6532], ["O", 0.3143, 0.7224, 0.2969], ["N", 0.8869, 0.4974, 0.1349], ["O", 0.0128, 0.6573, 0.1354], ["Si", 0.1089, 0.3516, 0.9451], ["O", 0.0127, 0.659, 0.6061], ["O", 0.6517, 0.6022, 0.399], ["O", 0.1851, 0.0385, 0.9646], ["Be", 0.8859, 0.7078, 0.623], ["O", 0.7599, 0.519, 0.5806], ["O", 0.6789, 0.4732, 0.2254], ["Si", 0.1963, 0.3662, 0.6992], ["Si", 0.5814, 0.5451, 0.2885], ["N", 0.7338, 0.3226, 0.6821], ["O", 0.3369, 0.0545, 0.1881], ["Be", 0.025, 0.2158, 0.6043], ["Be", 0.045, 0.7794, 0.1527], ["O", 0.0288, 0.9076, 0.8642], ["O", 0.4311, 0.0333, 0.7873], ["Si", 0.2455, 0.0299, 0.4678], ["Be", 0.6906, 0.1884, 0.9483], ["O", 0.8702, 0.6744, 0.97], ["O", 0.1239, 0.0119, 0.5114], ["O", 0.6021, 0.7249, 0.6138], ["Si", 0.0924, 0.5993, 0.7145], ["Si", 0.5301, 0.3318, 0.3818], ["Si", 0.4607, 0.1475, 0.5302], ["O", 0.733, 0.9397, 0.1314], ["Be", 0.566, 0.9154, 0.4236], ["Si", 0.4921, 0.161, 0.7858], ["Be", 0.0221, 0.5183, 0.1082], ["N", 0.8838, 0.8715, 0.3135], ["Be", 0.9194, 0.211, 0.9211], ["O", 0.5477, 0.0208, 0.2077], ["O", 0.266, 0.2589, 0.2337], ["Si", 0.6681, 0.5323, 0.8973], ["O", 0.5011, 0.8364, 0.3469], ["O", 0.6186, 0.6344, 0.8211], ["Be", 0.9029, 0.3856, 0.4622], ["N", 0.3478, 0.0615, 0.5701], ["O", 0.0393, 0.8699, 0.6369], ["Si", 0.5539, 0.6347, 0.6946], ["N", 0.7581, 0.121, 0.5948], ["Be", 0.0847, 0.0087, 0.6336], ["Be", 0.4243, 0.9695, 0.165], ["O", 0.3473, 0.3591, 0.0411], ["Si", 0.5917, 0.1071, 0.3185], ["Be", 0.6865, 0.7757, 0.5452], ["N", 0.5841, 0.2456, 0.2786], ["N", 0.5539, 0.0594, 0.4474], ["O", 0.8178, 0.3044, 0.2318], ["Si", 0.8142, 0.4433, 0.2402], ["O", 0.5467, 0.9804, 0.9917], ["N", 0.4238, 0.2578, 0.4408], ["O", 0.3583, 0.7837, 0.8902], ["O", 0.1154, 0.4749, 0.6684], ["Si", 0.8821, 0.626, 0.8424], ["O", 0.1984, 0.0021, 0.7362], ["N", 0.2131, 0.3594, 0.8466], ["O", 0.9248, 0.2907, 0.5395], ["N", 0.9636, 0.0961, 0.9817], ["O", 0.4894, 0.4548, 0.3325], ["O", 0.9946, 0.3062, 0.8833], ["Si", 0.2192, 0.807, 0.3489], ["Si", 0.7709, 0.8679, 0.7952], ["O", 0.3207, 0.4052, 0.6539], ["N", 0.5315, 0.6523, 0.2053], ["Si", 0.6333, 0.0239, 0.0925], ["Si", 0.4399, 0.7603, 0.2476], ["Si", 0.4157, 0.4886, 0.7146], ["O", 0.4135, 0.243, 0.8575], ["O", 0.7307, 0.1052, 0.3], ["O", 0.1509, 0.2472, 0.038], ["Si", 0.7767, 0.5771, 0.4564], ["Si", 0.1146, 0.7631, 0.5942], ["O", 0.1603, 0.7603, 0.4654], ["O", 0.24, 0.1353, 0.3782], ["O", 0.6128, 0.128, 0.8522], ["O", 0.6399, 0.8984, 0.7874], ["O", 0.7941, 0.2524, 0.896], ["Si", 0.9424, 0.9529, 0.9701], ["N", 0.5479, 0.4902, 0.6543], ["Si", 0.7149, 0.2155, 0.212], ["Si", 0.099, 0.1124, 0.0387], ["N", 0.6978, 0.8965, 0.4797], ["Be", 0.5752, 0.9841, 0.8633], ["Be", 0.2633, 0.3016, 0.1099], ["O", 0.4094, 0.8398, 0.1345], ["N", 0.5283, 0.1913, 0.6532], ["Si", 0.3511, 0.3566, 0.905], ["N", 0.8156, 0.7161, 0.4995], ["N", 0.9619, 0.8867, 0.104], ["Be", 0.9632, 0.8693, 0.7467], ["O", 0.8175, 0.9111, 0.9228], ["Be", 0.8154, 0.2434, 0.5924], ["Be", 0.6875, 0.0341, 0.5154], ["Si", 0.6607, 0.4223, 0.602], ["N", 0.6857, 0.1572, 0.0795], ["N", 0.1911, 0.705, 0.7086], ["Be", 0.3135, 0.2477, 0.3629], ["N", 0.77, 0.7232, 0.1567], ["N", 0.8568, 0.4815, 0.382], ["O", 0.0153, 0.5957, 0.8235], ["O", 0.1436, 0.2621, 0.6274], ["O", 0.5667, 0.7638, 0.012], ["Si", 0.7592, 0.3655, 0.822]]}, "run_times": ["r²SCAN and HSE06 on the channel's crystal in our DFT code (8 atoms): 8 s on 16 vCPUs (Intel Xeon).", "melt, quench and vibrations of the glass with PET-MAD, 6 runs (131 atoms): 2,551 to 3,394 s each on 4 vCPUs (AMD EPYC).", "r²SCAN relaxation of the glass in our DFT code, 6 runs (131 atoms): 163 to 648 s each on 16 vCPUs (AMD EPYC, Intel Xeon).", "levels of the glass in our DFT code, once with HSE06 and twice with dielectric-dependent PBE0, 6 runs (131 atoms): 160 to 333 s each on 16 vCPUs (AMD EPYC, Intel Xeon).", "melt and quench of the insulator on the channel with PET-MAD, 10 runs (298 atoms): 1,390 to 1,984 s each on 16 vCPUs (AMD EPYC).", "r²SCAN relaxation of the stack in our DFT code, 10 runs (394 atoms): 148 to 304 s each on 16 vCPUs (AMD EPYC, Intel Xeon)."]}